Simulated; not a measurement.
{"formula": "Ta6Mo5Sn", "space_group": "Immm", "property": "orbital make-up of the electronic states", "method": {"name": "r²SCAN, with Löwdin's projections of the states", "program": "our DFT code", "known_error": "In our tests on 61 crystals, our DFT code and VASP agreed within 0.05 eV on a centre and 1 point on a share nine times in ten, but another choice of orbitals often changes a share by 10 to 60% of itself, and typically moves a centre by 0.1 eV, or by 0.3 for an early metal's d and 0.7 for a metal's p."}, "notes": ["Our DFT code projects the states on free atoms' orbitals, made orthogonal by Löwdin's method, and our own script averages over energy, so counts and shares are approximate.", "A shell's centre is the mean energy of the middle 80% of its filled states, over all its element's atoms, and its marks are the means around their 10% and 90% points. Its count includes its share of the bonds, so a formally empty shell has one too.", "Energies are from the Fermi level, and states are counted down to −17 eV. A shell may have gaps between its marks, so its centre is a mean and needn't be a level. Weight in a distant band can pull a mark far out, and the centre too.", "Densities of states are of both spins, and are converged to about 5%, except beside narrow peaks and in dips. Those at the Fermi level are averaged over about 0.1 eV, so beside a steep edge they take in its tail.", "The rest of the states lies in shells that aren't named, such as most elements' outer s, or in no orbital, as between the atoms. Most metals' empty p shells aren't projected on, so their neighbours' counts and shares take in part of that weight.", "These states are calculated without spin–orbit coupling, which would split Sn 5p and Ta 5d.", "The remaining notes are on the crystal's structure and ground state.", "r²SCAN puts grey tin, the reference for Sn, about 0.1 eV per atom too far below white tin, the metal (against the real difference in Mehl et al., arXiv:2010.07168). So a metal's formation energy can be about 0.1 eV too high for each Sn atom, as our fit to measured intermetallics also finds, with a wide scatter. That changes its energy above the hull only where elemental Sn is a competing phase."], "values": {"filled_shells": {"Ta 5d": {"electrons_per_atom": 3.9, "centre_eV": -2.25, "lower_mark_eV": -4.3, "upper_mark_eV": -0.6}, "Mo 4d": {"electrons_per_atom": 5.3, "centre_eV": -2.11, "lower_mark_eV": -4.1, "upper_mark_eV": -0.6}, "Sn 5s": {"electrons_per_atom": 1.2, "centre_eV": -8.84, "lower_mark_eV": -9.7, "upper_mark_eV": -3.6}, "Sn 5p": {"electrons_per_atom": 2.9, "centre_eV": -3.91, "lower_mark_eV": -5.9, "upper_mark_eV": -1.2}}, "states_at_the_fermi_level_per_eV_per_atom": 0.58, "mean_states_per_eV_per_atom_in_ranges_from_the_fermi_level": {"−1.5 to 0 eV": 1.03, "−0.3 to 0 eV": 0.7, "0 to 0.3 eV": 0.48, "0 to 1.5 eV": 0.46}, "shares_at_the_fermi_level_percent": {"Ta 5d": 40, "Mo 4d": 36, "Sn 5p": 4, "Sn 5s": 1, "the rest": 20}, "states_at_the_fermi_level_per_eV_per_atom_of_its_element": {"Ta 5d": 0.47, "Mo 4d": 0.5, "Sn 5s": 0.05, "Sn 5p": 0.26}}, "structure": {"cell": {"a": 4.577, "b": 6.534, "c": 13.733}, "sites": [["Ta", "4g", 0, 0.2321, 0], ["Ta", "8l", 0, 0.2567, 0.3286], ["Mo", "2b", 0, 0.5, 0.5], ["Mo", "4i", 0, 0, 0.1687], ["Mo", "4j", 0.5, 0, 0.3396], ["Sn", "2c", 0.5, 0.5, 0]], "relaxed_in": "r²SCAN", "starting_structure": "a calculated one from the Alexandria database"}, "ground_state": {"method": "r²SCAN", "program": "our DFT code", "energy_above_hull_meV_per_atom": 22, "magnetic_order": "none"}, "notes_on_the_results": {"notes": ["Within 1.5 eV of the Fermi level the density of states, per eV and atom and averaged over about 0.1 eV, is highest (1.33) at the lower end of that range. Within 1.5 eV of the Fermi level it is lowest (0.31) at +0.95 eV."]}, "run_times": {"this_property": ["Our DFT code, r²SCAN single point with density of states (12 atoms, 8×8×8 k-mesh, 15×15×15 k-mesh for the density of states): 56 s on 16 vCPUs (AMD EPYC)."]}}